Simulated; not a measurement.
{"formula": "C6H5AgN2O2S", "space_group": "P2_12_12_1", "property": "refractive index and optical absorption", "method": {"name": "r²SCAN+rVV10 by independent particles, moved to HSE06's gap, without excitons, local fields, phonons or spin–orbit coupling", "program": "dft", "known_error": "In our tests on 54 crystals with direct gaps over 1.2 eV, it missed the refractive index measured below the gap by 3% on average, while Abbe numbers were about a quarter too high, and absorption near the edge was often only half the measured."}, "notes": ["Local fields would lower the index and the absorption most for light polarised perpendicular to its layers. In our tests on four layered semiconductors, that index less the one within the layers was 0.2 to 0.6 too high, so a large birefringence may be half the real one, and a small one many times too small or of the wrong sign.", "The onsets share the error of HSE06's gap. In our tests on 80 compounds of Cu or Ag, HSE06 missed the measured gap by 0.35 eV on average, and was usually too narrow.", "Coordinates of k are in the reciprocal axes of the conventional cell.", "The remaining notes are on the crystal's structure and ground state.", "r²SCAN+rVV10 puts Cu's and Ag's filled d levels too high, so such a compound's gap is typically 0.6 to 1.1 eV too narrow, and can close."], "structure": {"cell": {"a": 4.956, "b": 7.248, "c": 19.721}, "sites": [["Ag", "4a", 0.0837, 0.1243, 0.2022], ["C", "4a", 0.0165, 0.5849, 0.0159], ["C", "4a", 0.0366, 0.3214, 0.6702], ["C", "4a", 0.121, 0.6403, 0.8256], ["C", "4a", 0.1263, 0.9711, 0.3833], ["C", "4a", 0.2189, 0.4524, 0.0127], ["C", "4a", 0.2325, 0.3285, 0.0661], ["O", "4a", 0.0178, 0.5039, 0.854], ["O", "4a", 0.1614, 0.3599, 0.2918], ["N", "4a", 0.0591, 0.3361, 0.118], ["N", "4a", 0.1553, 0.0963, 0.4322], ["H", "4a", 0.0054, 0.1858, 0.5243], ["H", "4a", 0.1367, 0.3309, 0.6212], ["H", "4a", 0.1174, 0.7801, 0.5693], ["H", "4a", 0.1929, 0.3211, 0.7096], ["H", "4a", 0.1442, 0.5529, 0.47], ["S", "4a", 0.1552, 0.0276, 0.8138]], "relaxed_in": "r²SCAN+rVV10", "starting_structure": "a measured one from the Crystallography Open Database"}, "values": {"refractive_index_at_long_wavelengths": 1.89, "electronic_permittivity": 3.59, "refractive_index_at_589_nm": 1.95, "refractive_index_at_589_nm_by_polarisation": {"along a": 1.93, "along b": 1.91, "along c": 2.02}, "birefringence_at_long_wavelengths": 0.082, "birefringence_at_589_nm": 0.107, "abbe_number": 19, "onset_of_direct_absorption_at_1_per_μm_eV": 3.41, "onset_above_band_gap_eV": 0.01, "onset_of_direct_absorption_at_10_per_μm_eV": 3.99, "direct_absorption_at_589_nm_per_μm": 0, "efficiency_of_an_ideal_solar_cell_0.5_μm_thick_by_direct_absorption_percent": 1.6}, "ground_state": {"method": "r²SCAN+rVV10", "program": "dft", "energy_above_hull_meV_per_atom": 267, "magnetic_order": "none"}, "notes_on_the_results": {"notes": ["Every transition is moved up by 1.11 eV, which makes the least direct gap 3.41 eV, as in HSE06. That is also its band gap, to within 0.02 eV.", "The transition across r²SCAN+rVV10's least direct gap, at a point near k = (0.38, 0, 0), is weak: its Kane energy 2|p|²/m is 0.06 eV, as a mean over polarisations (0.02 along a, 0.00 along b and 0.15 along c). That is summed over the 2 transitions within about 0.03 eV of the lowest. No transition at that point up to 3.0 eV higher has a mean Kane energy of 1 eV.", "The polarisations' onsets lie close together: their spread, from where one reaches 1 per μm to where all do, is 0.05 eV.", "Up to 10 eV, the mean ε₂, smoothed by 0.1 eV, has peaks of 2.1 at 4.3 eV, 2.2 at 5.3 eV and 3.8 at 7.4 eV.", "The remaining notes are on the crystal's structure and ground state.", "Its volume ends 5% smaller than in the measured structure from which it began. The calculation leaves out thermal and zero-point expansion."]}, "run_times": {"this_property": ["HSE06 single point with band energies (68 atoms, 18 k-points, bands at 8 k-points): 83 s on 32 vCPUs (AMD EPYC).", "r²SCAN+rVV10 single point with independent-particle optics (68 atoms, 24 k-points, 12-point k-mesh for the optics, 320 bands, k·p interpolation between the k-points): 68 s on 16 vCPUs (AMD EPYC).", "r²SCAN+rVV10 single point with independent-particle optics (68 atoms, 24 k-points, 1 k-point for the optics, 89 empty bands): 55 s on 16 vCPUs (AMD EPYC).", "Together these used 77 vCPU-minutes."]}}